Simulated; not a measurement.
{"formula": "Cr2Ni5Ir2", "space_group": "P-1", "property": "electric field gradients and quadrupole couplings", "method": {"name": "r²SCAN", "program": "our DFT code", "known_error": "These runs use our DFT code's usual PAW data, as the ground state did."}, "notes": ["The gradients are for atoms at rest. Vzz is the tensor's principal value of largest size. A coupling is the size of eQVzz/h, for the isotope's tabulated quadrupole moment Q (Stone, IAEA, INDC(NDS)-0833, 2021). A site's number counts its element's sites in the structure's order.", "Spin–orbit coupling is left out, which can move the gradients at and beside Ir. In our tests it moved some heavy elements' by next to nothing, and Bi's in Bi₂Se₃ by over half.", "The gradients are those of the magnetic state, whose order, uneven filling of the orbitals or slight distortion can give a site a gradient or an asymmetry that the structure's symmetry forbids. Where it makes a site's atoms differ, the largest is given. An NQR line leaves out the hyperfine field of that order, which would split it.", "The remaining notes are on the crystal's structure and ground state.", "r²SCAN puts the magnetic metals Cr, Fe and Co too low in energy beside many of their compounds, so one that has been made can seem unstable, most of all where that element is among its competing phases.", "r²SCAN can give a metal moments that are too large, or that the real one lacks, and can choose the wrong order."], "caution": "Some of these results are doubtful; see the notes after them.", "structure": {"cell": {"a": 4.419, "b": 4.447, "c": 5.726, "alpha": 82.79, "beta": 75.22, "gamma": 80.52}, "sites": [["Cr", "2i", 0.4412, 0.887, 0.2265], ["Ni", "1a", 0, 0, 0], ["Ni", "2i", 0.1071, 0.2265, 0.5522], ["Ni", "2i", 0.214, 0.4443, 0.1113], ["Ir", "2i", 0.3282, 0.672, 0.678]], "relaxed_in": "r²SCAN", "starting_structure": "a calculated one from the Alexandria database"}, "values": {"sites": {"Cr": {"Vzz_1e21_V_per_m2": -1.41, "asymmetry": 0.63, "isotope": "53Cr", "quadrupole_coupling_size_MHz": 5.11, "highest_NQR_line_MHz": 2.72}, "Ni1": {"Vzz_1e21_V_per_m2": -4.0, "asymmetry": 0.29, "isotope": "61Ni", "quadrupole_coupling_size_MHz": 15.7, "highest_NQR_line_MHz": 7.95}, "Ni2": {"Vzz_1e21_V_per_m2": -1.97, "asymmetry": 0.92, "isotope": "61Ni", "quadrupole_coupling_size_MHz": 7.7, "highest_NQR_line_MHz": 4.36}, "Ni3": {"Vzz_1e21_V_per_m2": 2.35, "asymmetry": 0.61, "isotope": "61Ni", "quadrupole_coupling_size_MHz": 9.21, "highest_NQR_line_MHz": 4.88}, "Ir": {"Vzz_1e21_V_per_m2": 7.07, "asymmetry": 0.56, "Vzz_axis": "at 24° to its shortest bond (to Ni)", "isotope": "191Ir", "quadrupole_coupling_size_MHz": 139, "highest_NQR_line_MHz": 73.3}}}, "ground_state": {"method": "r²SCAN", "program": "our DFT code", "energy_above_hull_meV_per_atom": 93, "magnetic_order": "antiferromagnetic"}, "notes_on_the_results": {"notes": ["By Löwdin's projections in our DFT code, Ir's d orbitals hold 8.00 electrons, and dxy + dx²−y² − (dxz + dyz)/2 − dz² is +0.01, with z along the axis of Vzz. These counts move charge from anions to cations, so they compare only between sites with like neighbours, and to about 0.03 electron. A positive imbalance makes Vzz more positive, but uneven p orbitals, which aren't counted, often outweigh it.", "The gradient at Ir is less sure than the known error says.", "The gradient at Ni1, Ni2 and Ni3 is less sure than the known error says. In our repeats of gradients over 0.3 × 10²¹ V/m² that passed our other checks, our DFT code's and VASP's sizes differed by over a quarter at 17 of 48 sites of Ni, against 4% of the sites of most other elements.", "At Cr, Ni1, Ni2 and Ni3, a coarser mesh of k-points may change the gradient by up to a quarter, or by 0.04 × 10²¹ V/m² where it is small.", "Where the asymmetry is near 1, Vzz's sign and axis say little."]}, "run_times": {"this_property": ["Our DFT code, r²SCAN single point with electric field gradients (18 atoms, 980 k-points, spin-polarised): 5.0 min on 60 vCPUs (Intel Xeon).", "Our DFT code, r²SCAN single point with electric field gradients on a coarser k-mesh as a check (18 atoms, 480 k-points, spin-polarised): 2.3 min on 16 vCPUs (Intel Xeon).", "Our DFT code, r²SCAN single point (18 atoms, 480 k-points, spin-polarised): 2.8 min on 16 vCPUs (AMD EPYC).", "Together these used 6.4 vCPU-hours."]}}